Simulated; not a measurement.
{"formula": "BaCuScSe3", "space_group": "Cmcm", "property": "elastic stiffness", "method": {"name": "r²SCAN, from the stresses under strains of about 1% with the atoms relaxed, at 0 K", "program": "dft", "known_error": "In our tests of r²SCAN on semiconductors and insulators without moments, the bulk modulus was typically 6% from the measured one (167 crystals), and the shear modulus 4%, mostly too high (57)."}, "notes": ["The constants are the independent ones, in Voigt's notation, with x along a and y in the plane of a and b.", "The first three moduli are a polycrystal's, as Hill's means of Reuss's and Voigt's bounds, and they give the sound speeds and the Debye temperature. The hydrostatic bulk modulus is a single crystal's, in the limit of zero pressure. The minimum conductivity is Cahill's estimate of what vibrations alone would carry in the same solid fully disordered, at high temperature, and isn't the crystal's.", "An elastically stable crystal can still have unstable vibrations.", "The remaining notes are on the crystal's structure and ground state.", "r²SCAN puts Cu's and Ag's filled d levels too high, so such a compound's gap is typically 0.6 to 1.1 eV too narrow, and can close."], "values": {"bulk_modulus_GPa": 55.0, "shear_modulus_GPa": 32.0, "young_modulus_GPa": 80.5, "poisson_ratio": 0.26, "elastically_stable": true, "elastic_constants_GPa": {"C11": 114, "C12": 36.5, "C13": 23.9, "C22": 83.4, "C23": 32.0, "C33": 115, "C44": 19.9, "C55": 32.1, "C66": 41.9}, "density_g_per_cm3": 5.53, "hydrostatic_bulk_modulus_GPa": 54.7, "bulk_modulus_bounds_GPa": [54.7, 55.3], "shear_modulus_bounds_GPa": [30.6, 33.5], "universal_anisotropy_index": 0.48, "bulk_over_shear_modulus": 1.72, "young_moduli_along_x_y_z_GPa": [97.3, 66.3, 102], "linear_compressibilities_along_x_y_z_per_TPa": [5.17, 7.62, 5.5], "longitudinal_sound_speed_km_per_s": 4.2, "transverse_sound_speed_km_per_s": 2.41, "mean_sound_speed_km_per_s": 2.67, "debye_temperature_K": 275, "minimum_lattice_thermal_conductivity_W_per_m_K": 0.6}, "structure": {"cell": {"a": 4.061, "b": 13.928, "c": 10.247}, "sites": [["Ba", "4c", 0, 0.2525, 0.25], ["Cu", "4c", 0, 0.5329, 0.25], ["Sc", "4a", 0, 0, 0], ["Se", "4c", 0, 0.9345, 0.25], ["Se", "8f", 0, 0.3709, 0.5532]], "relaxed_in": "r²SCAN", "starting_structure": "a calculated one, made by putting other elements into a structure from the Materials Project or the Crystallography Open Database and relaxing it with the learned potential PET-OMat"}, "ground_state": {"method": "r²SCAN", "program": "dft", "energy_above_hull_meV_per_atom": 0, "magnetic_order": "none"}, "run_times": {"this_property": ["r²SCAN relaxation in a fixed cell for the elastic constants, 5 runs (12 atoms, 160 k-points): from 27 s (5 steps) to 35 s (4 steps) on 16 vCPUs (AMD EPYC), summing to 2.5 min.", "r²SCAN relaxation in a fixed cell for the elastic constants (12 atoms, 160 k-points, 5 steps): 4 s on one H100 GPU.", "r²SCAN relaxation in a fixed cell for the elastic constants (12 atoms, 160 k-points, 1 step): 35 s on 4 vCPUs (Intel Xeon 6975P-C).", "Together these used 43 vCPU-minutes and 4 s of an H100."]}}